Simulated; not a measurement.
{"formula": "SrSnBi2", "space_group": "P4/mmm", "property": "Bader charges", "method": {"name": "r²SCAN+rVV10, with Bader's analysis of the density", "program": "our DFT code", "known_error": "In our tests on over 100 crystals, our DFT code's and VASP's mean charges of an element differed by 0.01 e in the median, and by about 0.3 e at most, in perchlorates, where our DFT code's match a calculation with all the electrons."}, "notes": ["A Bader charge is not an oxidation state: in a salt it's usually smaller, and in an alloy it also counts how the atoms share the space.", "Our own script averages the atoms' charges, and gives any maximum of the density on a bond between two like atoms of a non-metal or metalloid to those atoms.", "Electrons between the atoms, as in an electride, count as an atom's unless the density has a maximum there.", "The values leave out spin–orbit coupling."], "structure": {"cell": {"a": 5.094, "c": 4.713}, "sites": [["Sr", "1a", 0, 0, 0], ["Sn", "1c", 0.5, 0.5, 0], ["Bi", "2e", 0, 0.5, 0.5]], "relaxed_in": "r²SCAN+rVV10", "starting_structure": "a calculated one from the Alexandria database"}, "values": {"mean_charges_e": {"Sr": 1.33, "Sn": -0.24, "Bi": -0.54}, "mean_basin_volumes_Å3": {"Sr": 19.4, "Sn": 31.6, "Bi": 35.6}}, "ground_state": {"method": "r²SCAN+rVV10", "program": "our DFT code", "energy_above_hull_meV_per_atom": 80, "magnetic_order": "none"}, "run_times": {"this_property": ["Our DFT code, r²SCAN+rVV10 single point with Bader charges (4 atoms, 1,694 k-points): 30 s on 4 vCPUs (Intel Xeon)."]}}